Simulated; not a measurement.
{"formula": "LaScZn10", "space_group": "Pmmm", "property": "plasma frequency and Fermi velocity", "method": {"name": "r²SCAN", "program": "The DFT code and BoltzTraP2 26.3.1", "known_error": "In our tests on 28 metals, its plasma frequencies missed the measured ones by 13% in the median and were mostly too high, most of all in the magnets Fe and FeSn, at 1.7 and 2.6 times the measured."}, "notes": ["BoltzTraP2 interpolated the bands from 1143 irreducible k-points. The sums over the Fermi surface are at 300 K, without spin–orbit coupling. The plasma frequency is Drude's, unscreened. All electrons are taken to have one mean free path λ, which isn't calculated. Correlations that make electrons heavier are left out."], "values": {"plasma_frequency_eV": 4.03, "rms_fermi_velocity_1e5_m_per_s": 5.59, "resistivity_times_mean_free_path_1e-16_ohm_m2": 18.1, "lowest_plasma_frequency_eV": 3.57, "highest_plasma_frequency_eV": 4.75, "resistivity_times_mean_free_path_along_best_axis_1e-16_ohm_m2": 14.0, "resistivity_times_mean_free_path_along_worst_axis_1e-16_ohm_m2": 21.4}, "structure": {"cell": {"a": 4.166, "b": 5.278, "c": 9.131}, "sites": [["La", "1a", 0, 0, 0], ["Sc", "1g", 0, 0.5, 0.5], ["Zn", "1d", 0.5, 0, 0.5], ["Zn", "1f", 0.5, 0.5, 0], ["Zn", "2q", 0, 0, 0.3463], ["Zn", "2r", 0, 0.5, 0.1833], ["Zn", "4v", 0.5, 0.2538, 0.2581]], "relaxed_in": "r²SCAN", "starting_structure": "a calculated one from the Alexandria database"}, "ground_state": {"method": "r²SCAN", "program": "dft", "energy_above_hull_meV_per_atom": 38, "magnetic_order": "none"}, "notes_on_the_results": {"notes": ["The plasma frequency is 4.75 eV along a, 3.67 along b and 3.57 along c, with a root mean square of 4.03. On their own k-mesh, these sums have 0.33 states per eV and atom at the Fermi level.", "The resistivity times λ is 14.0 × 10⁻¹⁶ Ω m² along a, 21.3 along c and 21.4 along b, with a harmonic mean of 18.1."]}, "run_times": {"this_property": ["r²SCAN single point with band energies, 7 runs (12 atoms, 210 k-points): from 10 s (bands at 75 k-points) to 35 s (bands at 1,143 k-points) on 16 vCPUs (AMD EPYC), summing to 2.2 min.", "BoltzTraP2, band interpolation and Boltzmann transport, 4 runs (12 atoms): from 5 s (6 bands, 75 irreducible k-points) to 11 s (7 bands, 1,143 irreducible k-points) on 4 vCPUs (AMD EPYC), summing to 30 s.", "Together these used 38 vCPU-minutes."]}}